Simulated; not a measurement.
{"formula": "Rb3NaAg2Sb2", "space_group": "Pm", "property": "Bader charges", "method": {"name": "r²SCAN+rVV10, with Bader's analysis of the density", "program": "our DFT code", "known_error": "In our tests on over 100 crystals, our DFT code's and VASP's mean charges of an element differed by 0.01 e in the median, and by about 0.3 e at most, in perchlorates, where our DFT code's match a calculation with all the electrons."}, "notes": ["A Bader charge is not an oxidation state: in a salt it's usually smaller, and in an alloy it also counts how the atoms share the space.", "Our own script averages the atoms' charges, and gives any maximum of the density on a bond between two like atoms of a non-metal or metalloid to those atoms.", "The values leave out spin–orbit coupling.", "The remaining notes are on the crystal's structure and ground state.", "The gap in r²SCAN+rVV10 is typically 20 to 30% too narrow, by our tests."], "structure": {"cell": {"a": 6.447, "b": 6.161, "c": 7.113, "beta": 103.3}, "sites": [["Rb", "1a", 0, 0, 0], ["Rb", "1a", 0.3707, 0, 0.6761], ["Rb", "1b", 0.1056, 0.5, 0.3576], ["Na", "1b", 0.7384, 0.5, 0.6705], ["Ag", "2c", 0.5543, 0.2447, 0.1935], ["Sb", "1a", 0.8134, 0, 0.4631], ["Sb", "1b", 0.3323, 0.5, 0.9114]], "relaxed_in": "r²SCAN+rVV10", "starting_structure": "a calculated one from the Open Quantum Materials Database"}, "values": {"mean_charges_e": {"Rb": 0.72, "Na": 0.81, "Ag": -0.33, "Sb": -1.15}, "mean_basin_volumes_Å3": {"Rb": 30.2, "Na": 13.3, "Ag": 32.5, "Sb": 53.1}}, "ground_state": {"method": "r²SCAN+rVV10", "program": "our DFT code", "energy_above_hull_meV_per_atom": 29, "magnetic_order": "none"}, "run_times": {"this_property": ["Our DFT code, r²SCAN+rVV10 single point with Bader charges (8 atoms, 150 k-points): 39 s on 4 vCPUs (Intel Xeon)."]}}